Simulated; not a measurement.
{"formula": "CuInSe2", "space_group": "I-42m", "property": "large polarons", "method": {"name": "r²SCAN+rVV10, by Fröhlich's model and Feynman's solution of it, from the band masses, the Born charges and the vibrations at Γ, with the response to a field in r²SCAN", "program": "dft", "known_error": "In our tests on six simple semiconductors and halides, the electrons' coupling lay within 20% of the value that follows from measurements in five (listed by Devreese, arXiv:cond-mat/0004497) and was half of it in CuCl (whose measured phonon we took from memory), and holes, edges of d or f bands and compounds of Pb, Bi or Po weren't tested."}, "notes": ["Spin–orbit coupling is left out. Where an edge is made of the levels of In or Se, other than s levels, it can change that carrier's mass severalfold, and the other values change with the mass.", "Masses are in electron masses, at the polar phonons' energy from each band edge, and α is the Fröhlich coupling. The model leaves out short-range forces, which can trap a carrier whatever its α.", "Here k is in the reciprocal vectors of the cell that is given.", "The remaining notes are on the crystal's structure and ground state.", "r²SCAN+rVV10 puts Cu's and Ag's filled d levels too high, so such a compound's gap is typically 0.6 to 1.1 eV too narrow, and can close."], "caution": "Some of these results are doubtful; see the notes after them.", "values": {"electron_frohlich_coupling": null, "electron_polaron_binding_meV": null, "electron_polaron_mass_m_e": null, "hole_frohlich_coupling": null, "hole_polaron_binding_meV": null, "hole_polaron_mass_m_e": null, "mean_longitudinal_polar_phonon_meV": null}, "structure": {"cell": {"a": 5.754, "c": 12.373}, "sites": [["Cu", "4e", 0, 0, 0.1001], ["In", "4d", 0, 0.5, 0.25], ["Se", "8i", 0.2231, 0.2231, 0.3831]], "relaxed_in": "r²SCAN+rVV10", "starting_structure": "a calculated one from the Open Quantum Materials Database"}, "ground_state": {"method": "r²SCAN+rVV10", "program": "dft", "energy_above_hull_meV_per_atom": 92, "magnetic_order": "none"}, "notes_on_the_results": {"notes": ["A polar vibration is so soft that the coupling depends on small errors in the forces. The lowest polar one lies at 47 cm⁻¹, and its kinetic energy is 54% Se, 30% Cu and 16% In. Adding (2.5 meV)² to the square of each vibration's energy changes the coupling by more than our limit of 8%.", "ε∞ is 6.94 and ε₀ is 10.8, and 1/ε∞ − 1/ε₀, as a mean over directions, is 0.0517. The longitudinal polar modes that screen most lie between 6 and 28 meV. One mean stands for them only roughly. Of all this, only ε∞ counts as a value.", "Electrons, at Γ: the conductivity mass is 0.25, and α uses ⟨√m⟩² = 0.25. Summed over the polar modes, α is 0.81, and with a mean phonon of 15 meV the length √(ħ/2mω) is 31.4 Å. The polaron is bound by 12.6 meV, and its mass is 0.29. None of these numbers for the electrons counts as a value, since they rest on that soft vibration.", "Holes, at a point near k = (0.33, 0, 1): the conductivity mass is 2.1, and α uses ⟨√m⟩² = 2.2. Summed over the polar modes, α is 2.43, and with a mean phonon of 16 meV the length √(ħ/2mω) is 10.5 Å. The polaron is bound by 39.1 meV, and its mass is 3.6. At 0.36 Å⁻¹ from this edge the band is still within 0.05 eV of it, where even the heaviest fitted mass would put it 0.16 eV away. So the band is flatter along that way than the model takes it to be, or has another valley there, and these carriers' values are rough. None of these numbers for the holes counts as a value, since they rest on that soft vibration.", "With so narrow a calculated gap, ε∞ and a light band's mass can be far off, and the polarons' values with them.", "The remaining notes are on the crystal's structure and ground state.", "The crystal lies 92 meV per atom above another structure of this formula, a measured one (COD 1563481) in space group I-42d."]}, "run_times": {"this_property": ["r²SCAN+rVV10 finite-difference Γ-point phonons with their ground state (8 atoms, 75 k-points): 35 s on 16 vCPUs (AMD EPYC).", "r²SCAN DFPT permittivity and Born charges with their ground state (8 atoms, 75 k-points, further k-points of its own for the field's response): 64 s on 4 vCPUs (AMD EPYC).", "r²SCAN+rVV10 single point with band energies, 2 runs (8 atoms, 75 k-points): 12 s (bands at 1 k-point) and 15 s (bands at 49 k-points) on 4 vCPUs.", "r²SCAN+rVV10 single point with band energies (8 atoms, 75 k-points, bands at 99 k-points): 15 s on 16 vCPUs (Intel Xeon).", "Together these used 19 vCPU-minutes."]}}